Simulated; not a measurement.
{"material": "amorphous Hf₆₅Al₃₅ oxide", "family": "amorphous high-κ oxides", "design": {"base": "Hf", "second": "Al", "second_percent": 35, "third": null, "third_percent": 0, "fourth": null, "fourth_percent": 0, "nitrogen": 0}, "nominal_atomic_percent": {"Al": 12.39, "Hf": 23.01, "O": 64.6}, "method": "One cell of this glass, which learned potentials quenched from the melt and DFT then relaxed. One cell's values scatter about the glass's. Springs kept the hot anions from pairing. So fast a quench leaves more disorder than a real glass has, and the composition may really crystallise or unmix. VASP then calculated the cells in r²SCAN+rVV10 at one k-point, without spin. A cell counts as relaxed if no force is over 0.15 eV/Å. A learned potential proposes how the ions follow a strain or a field, and directions in which it slides are pinned. That can leave one cell's modulus a fifth too high. The moduli are Voigt's averages, an upper bound. Neighbours are counted within 1.32 times the cation's usual distance to its three nearest anions, and their means are over the cations. The mean bond length averages each kind of bond's median. The formation energy is from the elements' crystals and molecules, whose runs had their own cutoff and k-meshes, with no correction. The electrons' responses are plain r²SCAN's. The spectrum is of independent electrons on a finer mesh, with the empty bands raised by HSE06's shift. Tauc's line is fitted where α is 30,000 to 200,000 per cm, and no gap is given where it ends well below the cells' lowest transitions. The index is at 633 nm, from ε∞ in a finite field, with that spectrum's dispersion.", "check_against_measurements": {"summary": "Against measurements on dense films and bulk glasses of oxides and oxynitrides, this method's mean error, and its root-mean-square error in a change, were: density 1% low and 5% (45 cases); Young's modulus 18% low and 21% (29 cases); index 1% high and 3% (34 cases); dielectric constant κ 3% low and 37% (76 cases); Tauc gap 13% low and 23% (31 cases, and 1 with no value). Over amorphous materials of all sorts, they were 1% high and 2% for 50 bond lengths, and 1% high and 13% for 53 coordination numbers. No formation energy or thermal conductivity was compared.", "properties": {"density": {"bar": "met", "least_change_taken_as_resolved": "12%"}, "Young's modulus": {"bar": "missed, with an error in a change of 21% (23% among films), against a bar of 11% and 64% for predicting no change", "least_change_taken_as_resolved": "26%"}, "refractive index": {"bar": "missed, with an error in a change of 4.1% among films, against a bar of 3.5% and 19% for predicting no change", "least_change_taken_as_resolved": "7%"}, "dielectric constant κ": {"bar": "missed, with an error in a change of 37% (45% among films), against a bar of 15% and 90% for predicting no change", "least_change_taken_as_resolved": "57%"}, "Tauc gap": {"bar": "missed, with an error in a change of 23%, against a bar of 9% and 39% for predicting no change", "least_change_taken_as_resolved": "26%"}, "mean bond length": {"bar": "missed, with an error in a change of 2.7% among films, against a bar of 2% and 22% for predicting no change", "least_change_taken_as_resolved": "4%"}, "mean coordination number": {"bar": "missed, with an error in a change of 13% (15% among films), against a bar of 10% and 69% for predicting no change", "least_change_taken_as_resolved": "17%"}}}, "atoms_in_the_cell": {"Al": 12, "Hf": 22, "O": 62}, "density_g_per_cm3": 7.958, "youngs_modulus_gpa": 175.313, "mean_coordination": 5.824, "mean_bond_length_angstrom": 2.026, "formation_energy_ev_per_atom": -3.588, "static_dielectric_constant": 15.96, "refractive_index": 1.992, "tauc_gap_ev": 5.64, "bulk_modulus_gpa": 126.956, "shear_modulus_gpa": 69.029, "electronic_dielectric_constant": 3.87, "hse06_gap_between_levels_at_gamma_ev": 5.414, "failures": [], "structure_from_the_learned_potential": {"cubic_cell_side_angstrom": 10.332, "positions_angstrom": {"Al": [[3.908, 4.65, 4.239], [2.706, 5.289, 6.951], [4.301, 8.922, 0.271], [2.873, 10.272, 3.112], [8.211, 1.986, 3.628], [4.203, 6.012, 9.417], [2.284, 2.569, 4.995], [3.426, 1.072, 7.813], [8.464, 4.537, 8.939], [1.926, 7.81, 1.671], [1.728, 0.445, 0.108], [0.331, 5.868, 2.363]], "Hf": [[5.878, 5.641, 6.351], [8.227, 8.12, 4.325], [6.71, 4.242, 1.059], [8.307, 4.923, 3.842], [9.101, 9.726, 8.968], [3.313, 3.481, 1.419], [6.072, 1.626, 9.732], [1.286, 7.647, 4.922], [0.551, 2.595, 7.97], [5.931, 9.238, 7.874], [8.054, 1.881, 6.709], [0.242, 0.365, 5.375], [2.081, 8.448, 8.014], [9.65, 9.759, 1.909], [7.062, 7.325, 10.304], [1.178, 5.336, 9.781], [5.208, 1.92, 5.192], [5.995, 10.239, 2.515], [4.568, 8.784, 5.23], [5.064, 6.782, 2.574], [10.311, 2.965, 1.541], [8.93, 6.914, 7.178]], "O": [[5.183, 2.916, 0.998], [2.909, 8.7, 4.035], [7.387, 5.553, 7.763], [6.903, 0.813, 1.029], [6.218, 2.407, 6.84], [8.177, 3.278, 4.948], [10.176, 6.511, 5.686], [1.293, 9.265, 6.24], [4.363, 5.324, 7.684], [7.639, 8.182, 8.541], [9.151, 6.708, 3.046], [1.466, 9.555, 1.853], [3.914, 5.081, 2.514], [0.041, 8.347, 8.304], [3.586, 7.547, 1.292], [5.358, 4.066, 5.106], [5.816, 10.268, 6.102], [7.276, 3.324, 9.655], [2.505, 7.031, 6.458], [2.561, 4.435, 5.393], [9.799, 0.758, 7.467], [1.648, 4.277, 7.951], [1.847, 1.953, 1.148], [3.474, 2.898, 3.641], [8.141, 3.346, 2.246], [9.014, 3.336, 7.647], [5.588, 7.653, 6.613], [6.682, 5.525, 2.735], [8.649, 8.701, 0.456], [7.597, 6.276, 5.259], [4.04, 10.186, 1.658], [5.062, 7.658, 9.26], [8.512, 8.674, 6.176], [4.531, 6.411, 4.585], [1.739, 0.984, 4.093], [5.528, 5.818, 0.425], [7.947, 9.564, 2.942], [1.326, 4.514, 1.405], [10.227, 0.382, 0.062], [10.163, 4.336, 3.178], [10.205, 9.039, 3.983], [8.667, 0.881, 5.035], [7.406, 0.529, 8.366], [6.001, 8.366, 3.857], [8.087, 5.582, 0.181], [3.21, 4.657, 10.139], [9.836, 5.758, 8.612], [0.785, 2.33, 5.965], [2.593, 9.298, 9.854], [4.427, 0.268, 4.065], [2.486, 6.695, 8.964], [9.624, 1.341, 2.616], [10.176, 3.486, 9.917], [1.851, 1.169, 8.7], [5.301, 10.026, 9.59], [6.501, 1.581, 3.621], [5.973, 8.326, 1.347], [0.676, 6.865, 0.822], [4.349, 1.994, 8.913], [3.713, 9.62, 7.362], [1.6, 6.78, 3.135], [3.411, 1.856, 6.222]]}}, "structure_relaxed_by_dft": {"cubic_cell_side_angstrom": 10.304, "positions_angstrom": {"Al": [[3.891, 4.647, 4.22], [2.697, 5.291, 6.937], [4.3, 8.894, 0.262], [2.853, 10.247, 3.094], [8.18, 1.979, 3.626], [4.19, 6.002, 9.395], [2.252, 2.565, 4.976], [3.401, 1.075, 7.791], [8.449, 4.522, 8.933], [1.933, 7.781, 1.684], [1.717, 0.431, 0.105], [0.334, 5.834, 2.36]], "Hf": [[5.856, 5.619, 6.337], [8.18, 8.105, 4.315], [6.694, 4.239, 1.068], [8.294, 4.907, 3.85], [9.072, 9.7, 8.928], [3.303, 3.459, 1.419], [6.048, 1.632, 9.712], [1.27, 7.62, 4.897], [0.537, 2.597, 7.943], [5.919, 9.224, 7.842], [8.019, 1.879, 6.694], [0.216, 0.355, 5.358], [2.076, 8.434, 7.979], [9.616, 9.721, 1.897], [7.053, 7.3, 10.256], [1.179, 5.323, 9.762], [5.177, 1.921, 5.18], [5.974, 10.209, 2.514], [4.519, 8.754, 5.234], [5.053, 6.776, 2.57], [10.27, 2.94, 1.543], [8.906, 6.879, 7.159]], "O": [[5.177, 2.903, 1.005], [2.905, 8.653, 3.976], [7.35, 5.548, 7.781], [6.899, 0.811, 1.028], [6.181, 2.421, 6.838], [8.151, 3.266, 4.953], [10.178, 6.45, 5.687], [1.312, 9.246, 6.204], [4.354, 5.308, 7.67], [7.631, 8.165, 8.496], [9.144, 6.691, 3.063], [1.464, 9.526, 1.836], [3.923, 5.07, 2.496], [0.049, 8.328, 8.273], [3.579, 7.509, 1.259], [5.352, 4.055, 5.066], [5.812, 10.251, 6.074], [7.268, 3.311, 9.644], [2.541, 7.04, 6.418], [2.556, 4.427, 5.384], [9.767, 0.757, 7.433], [1.643, 4.267, 7.928], [1.837, 1.936, 1.141], [3.444, 2.897, 3.618], [8.119, 3.34, 2.257], [8.979, 3.338, 7.629], [5.59, 7.632, 6.591], [6.68, 5.54, 2.733], [8.613, 8.669, 0.445], [7.594, 6.26, 5.277], [4.033, 10.154, 1.649], [5.047, 7.644, 9.226], [8.551, 8.666, 6.15], [4.526, 6.388, 4.585], [1.72, 0.978, 4.077], [5.522, 5.801, 0.411], [7.92, 9.544, 2.931], [1.318, 4.491, 1.404], [10.189, 0.382, 0.064], [10.144, 4.305, 3.184], [10.179, 9.005, 3.958], [8.614, 0.869, 5.017], [7.385, 0.536, 8.342], [5.979, 8.346, 3.858], [8.089, 5.561, 0.201], [3.201, 4.654, 10.122], [9.812, 5.747, 8.591], [0.758, 2.331, 5.939], [2.603, 9.274, 9.812], [4.394, 0.262, 4.065], [2.475, 6.67, 8.909], [9.59, 1.328, 2.623], [10.141, 3.477, 9.888], [1.822, 1.143, 8.662], [5.299, 10.002, 9.565], [6.471, 1.583, 3.61], [5.963, 8.302, 1.339], [0.677, 6.848, 0.828], [4.31, 1.987, 8.91], [3.716, 9.602, 7.321], [1.614, 6.729, 3.13], [3.384, 1.853, 6.201]]}}, "run_times": ["melt and quench on the learned potential PET-MAD-S 1.6 (with VASP's single points, to correct its pressure), 6 runs (96 to 99 atoms): 6,491 to 7,224 s each on 4 vCPUs (AMD EPYC).", "r²SCAN+rVV10 relaxation in VASP, 6 runs (96 to 99 atoms): 255 to 1,175 s each on 16 vCPUs (AMD EPYC, Intel Xeon).", "r²SCAN response to a field in VASP, 4 runs (96 to 99 atoms): 770 to 1,406 s each on 16 vCPUs (AMD EPYC, Intel Xeon).", "r²SCAN+rVV10 force constants in VASP, 4 runs (96 to 99 atoms): 452 to 2,033 s each on 16 vCPUs (AMD EPYC, Intel Xeon).", "r²SCAN+rVV10 elastic constants in VASP, 6 runs (96 to 99 atoms): 644 to 1,374 s each on 16 vCPUs (AMD EPYC, Intel Xeon).", "HSE06 levels in VASP, 4 runs (96 to 99 atoms): 115 to 217 s each on 16 vCPUs (AMD EPYC, Intel Xeon).", "r²SCAN optical spectrum in VASP, 4 runs (96 to 99 atoms): 685 to 769 s each on 16 vCPUs (AMD EPYC, Intel Xeon)."]}